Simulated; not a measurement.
{"formula": "Ba3AlN3", "space_group": "P2_1/c", "property": "orbital make-up of the electronic states", "method": {"name": "r²SCAN, with Löwdin's projections of the states", "program": "our DFT code", "known_error": "In our tests on 61 crystals, our DFT code and VASP agreed within 0.05 eV on a centre and 1 point on a share nine times in ten, but another choice of orbitals often changes a share by 10 to 60% of itself, and typically moves a centre by 0.1 eV, or by 0.3 for an early metal's d and 0.7 for a metal's p."}, "notes": ["Our DFT code projects the states on free atoms' orbitals, made orthogonal by Löwdin's method, and our own script averages over energy, so counts and shares are approximate.", "A shell's centre is the mean energy of the middle 80% of its filled states, over all its element's atoms, and its marks are the means around their 10% and 90% points. Its count includes its share of the bonds, so a formally empty shell has one too.", "Energies are from the valence-band top, and states are counted down to −12 eV, or −17 for Ba 5p. A shell may have gaps between its marks, so its centre is a mean and needn't be a level. Weight in a distant band can pull a mark far out, and the centre too.", "The shares of the highest filled and the lowest empty state are means over any states that are degenerate with them. Those within 0.3 eV can differ, since a flatter band nearby can outweigh that state.", "The rest of the states lies in shells that aren't named, such as most elements' outer s, or in no orbital, as between the atoms. Most metals' empty p shells aren't projected on, so their neighbours' counts and shares take in part of that weight.", "The empty d shell of Ba is projected on for the shares, and not for the counts.", "The d shell of Ba is wide enough to take in part of the neighbours' states, so its weight in the filled states can be too high.", "These states are calculated without spin–orbit coupling, which would split Ba 5p.", "The remaining notes are on the crystal's structure and ground state.", "The gap in r²SCAN is typically 20 to 30% too narrow, by our tests."], "caution": "Some of these results are doubtful; see the notes after them.", "values": {"filled_shells": {"Ba 5p": {"electrons_per_atom": 5.9, "centre_eV": -12.68, "lower_mark_eV": -14.3, "upper_mark_eV": -11.4}, "Al 3p": {"electrons_per_atom": 1.1, "centre_eV": -3.26, "lower_mark_eV": -11.4, "upper_mark_eV": -1.4}, "N 2p": {"electrons_per_atom": 4.7, "centre_eV": -1.38, "lower_mark_eV": -3.2, "upper_mark_eV": -0.4}}, "shares_within_0.3_eV_of_the_valence_band_top_percent": {"N 2p": 83, "Ba 5d": 10, "the rest": 7}, "shares_within_0.3_eV_of_the_conduction_band_bottom_percent": {"Ba 5d": 79, "N 2p": 13, "Al 3p": 2, "the rest": 7}, "shares_of_the_highest_filled_state_percent": {"N 2p": 86, "Ba 5d": 8, "Al 3p": 1, "the rest": 6}, "shares_of_the_lowest_empty_state_percent": {"Ba 5d": 81, "N 2p": 11, "Al 3p": 2, "the rest": 7}}, "structure": {"cell": {"a": 7.757, "b": 6.687, "c": 10.675, "beta": 95.62}, "sites": [["Ba", "4e", 0.0371, 0.1402, 0.1577], ["Ba", "4e", 0.3438, 0.1808, 0.9387], ["Ba", "4e", 0.3694, 0.679, 0.7948], ["Al", "4e", 0.1467, 0.5828, 0.0656], ["N", "4e", 0.1025, 0.0507, 0.4052], ["N", "4e", 0.238, 0.6502, 0.5461], ["N", "4e", 0.2902, 0.054, 0.6976]], "relaxed_in": "r²SCAN", "starting_structure": "a calculated one from the Alexandria database"}, "ground_state": {"method": "r²SCAN", "program": "our DFT code", "energy_above_hull_meV_per_atom": 57, "magnetic_order": "none"}, "notes_on_the_results": {"notes": ["What a shell has below the lowest energy that is counted, as in the 2s bands of N, O and F, is left out, so its count can be short. That limit may run through a band here, so the marks and centres of Al 3p may depend on it.", "The highest energy at which Ba 5p holds most of the states is −11.05 eV, and the next band begins 6.90 eV above that.", "The remaining notes are on the crystal's structure and ground state.", "Learned potentials relaxed some other structures of this formula and put them higher, and DFT didn't calculate them, so one may still be lower."]}, "run_times": {"this_property": ["Our DFT code, r²SCAN single point with density of states, 2 runs (28 atoms, 48 k-points, 378-point k-mesh for the density of states): 93 to 94 s each on 16 vCPUs (AMD EPYC).", "Of these, the runs added for the analysis of the shells (methods run: r²SCAN) used 25 vCPU-minutes.", "Of these, the runs added for the analysis of the band edges (methods run: r²SCAN) used 25 vCPU-minutes.", "A calculation may also rest on runs that weren't added for it."]}}